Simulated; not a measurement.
{"formula": "Ce7Ni3", "space_group": "P6_3mc", "property": "relaxed structure and ground state", "method": {"name": "LDA", "program": "dft", "in_general": "The crystal is relaxed with density functional theory in a plane-wave PAW code, using LDA, the local density approximation, with spin. DFT starts from a learned potential's guess (PET-MAD or PET-OMat) where that lies near the starting structure, and from the starting structure too where the guess goes far. A few collinear magnetic orders are tried wherever a moment survives, and the relaxation keeps the starting symmetry unless such an order lowers it. All this is at 0 K, for perfectly ordered crystals, without zero-point energy, spin–orbit coupling, a Hubbard U or long-range dispersion forces.", "caveats": ["Its PAW files were made for PBE, and in tests two programs' LDA formation energies typically differed by 0.01 eV per atom, and by 0.02 in oxides."]}, "notes": ["Ce's 4f electrons are in the valence. Functionals often place such levels poorly, and we haven't tested LDA on them."], "structure": {"cell": {"a": 9.149, "c": 5.821}, "sites": [["Ce", "2b", "1/3", "2/3", 0], ["Ce", "6c", 0.1318, 0.8682, 0.1887], ["Ce", "6c", 0.4588, 0.5412, 0.4395], ["Ni", "6c", 0.1864, 0.8136, 0.7211]], "relaxed_in": "LDA", "starting_structure": "a measured one from the Crystallography Open Database", "before_relaxation": {"space_group": "P6_3mc", "cell": {"a": 9.92, "c": 6.33}, "sites": [["Ce", "2b", "1/3", "2/3", 0], ["Ce", "6c", 0.125, 0.875, 0.2112], ["Ce", "6c", 0.4609, 0.5391, 0.5123], ["Ni", "6c", 0.1882, 0.8118, 0.7608]]}}, "values": {"volume_Å3_per_atom": 21.1, "density_g_per_cm3": 9.11, "formation_energy_eV_per_atom": -0.096, "band_gap_eV": 0.0, "magnetic_order": "none"}, "measured": ["Measured at an unlisted temperature: a = 9.920 Å and c = 6.330 Å (Roof et al., Acta Crystallographica 14, 1084, 1961; COD 2310310). The relaxed volume is 21.8% smaller. In the measured cell, the relaxed fractional coordinates put every atom within 0.26 Å of its measured place. One Ce atom's 3 nearest Ni in the measured crystal lie at a mean of 2.92 Å, and in the relaxed one the same atoms lie at a mean of 2.84 Å. Either the calculation or the measurement may be at fault, since published coordinates are often much less sure than the cell."], "notes_on_the_results": {"notes": ["Relaxed Ce₇Ni₃: space group P6_3mc, 20 atoms in the primitive cell, 21.10 Å³ per atom, 9.11 g/cm³", "Neighbours: Ce1 has 3 Ni at 2.84 Å and 9 Ce (3 at 3.24, 3 at 3.31 and 3 at 3.38 Å). Ce2 has 4 Ni (2 at 2.64, 1 at 2.86 and 1 at 3.22 Å) and 11 Ce at 3.15 to 3.62 Å. Ce3 has 4 Ni (2 at 2.73 and 2 at 3.20 Å, the nearest two 95° apart) and 10 Ce at 3.15 to 3.55 Å. Ni has 9 Ce at 2.64 to 3.22 Å.", "DFT ends in this structure both from the starting structure and from a learned potential's guess.", "Formation energy: −0.096 eV per atom, from fcc Ce (space group Fm-3m) and ferromagnetic fcc Ni (space group Fm-3m).", "Magnetism: no moments. No lower state came from starting with parallel or opposed spins.", "Band gap (LDA): none, so it is a metal. The density of states at the Fermi level, averaged over about 0.1 eV, is 2.48 per eV per atom."]}, "run_times": {"this_calculation": ["LDA single point, 10 runs (20 atoms): from 26 s (96 k-points, light settings) to 8.3 min (36 k-points, spin-polarised) on 4 vCPUs, summing to 50 min.", "LDA single point, 3 runs (20 atoms, 96 k-points, spin-polarised, light settings): 3.8 to 6.5 min each on 16 vCPUs (AMD EPYC), summing to 14 min.", "LDA relaxation, 3 runs (20 atoms): from 2.3 min (112 k-points, 9 steps) to 6.7 min (45 k-points, spin-polarised, 8 steps) on 16 vCPUs (AMD EPYC), summing to 14 min.", "LDA relaxation (20 atoms, 45 k-points, 2 steps): 48 s on 4 vCPUs (AMD EPYC).", "LDA single point with band energies (20 atoms, 175 k-points, bands at 72 k-points): 1.7 min on 16 vCPUs (AMD EPYC).", "Together these used 11 vCPU-hours."]}}